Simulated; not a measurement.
{"formula": "C15H18N4O2", "space_group": "P-1", "property": "spin–orbit splittings at the band edges", "method": {"name": "r²SCAN with spin–orbit coupling", "program": "dft", "known_error": "In our tests on 11 semiconductors with no atom heavier than tellurium, r²SCAN's split-off energies were typically 5% under the measured ones (in Carrier and Wei, arXiv:cond-mat/0403409), while its gaps are usually too narrow, and its spin splittings have had only one test against measurement (Sakano et al., arXiv:1205.3005)."}, "notes": ["The bands, and so the gap, were made self-consistent with spin–orbit coupling, with no atom moved.", "The crystal has an inversion, which with time reversal keeps every level twofold, so no band's spins are split.", "Coordinates of k are in the reciprocal axes of the conventional cell.", "The remaining notes are on the crystal's structure and ground state.", "In a crystal of molecules, the gap in r²SCAN+rVV10 was typically 35 to 45% narrower than by G₀W₀ in our tests."], "structure": {"cell": {"a": 8.602, "b": 9.515, "c": 10.231, "alpha": 105.4, "beta": 104.39, "gamma": 113.3}, "sites": [["C", "2i", 0.0067, 0.2563, 0.3647], ["C", "2i", 0.0015, 0.89, 0.6015], ["C", "2i", 0.006, 0.0511, 0.8442], ["C", "2i", 0.0517, 0.5277, 0.2935], ["C", "2i", 0.1012, 0.8838, 0.1194], ["C", "2i", 0.1099, 0.6259, 0.791], ["C", "2i", 0.1356, 0.7631, 0.7544], ["C", "2i", 0.164, 0.4125, 0.4487], ["C", "2i", 0.1898, 0.5509, 0.4158], ["C", "2i", 0.2085, 0.9941, 0.3569], ["C", "2i", 0.2575, 0.6434, 0.92], ["C", "2i", 0.3642, 0.7151, 0.5062], ["C", "2i", 0.3552, 0.4318, 0.836], ["C", "2i", 0.4033, 0.4225, 0.195], ["C", "2i", 0.4677, 0.3168, 0.1457], ["H", "2i", 0.0705, 0.6322, 0.2625], ["H", "2i", 0.0893, 0.1551, 0.5136], ["H", "2i", 0.0888, 0.8181, 0.0104], ["H", "2i", 0.1226, 0.0477, 0.9097], ["H", "2i", 0.1411, 0.9774, 0.6193], ["H", "2i", 0.1961, 0.5665, 0.9751], ["H", "2i", 0.2722, 0.4254, 0.5411], ["H", "2i", 0.2462, 0.3331, 0.8457], ["H", "2i", 0.2898, 0.0376, 0.4732], ["H", "2i", 0.2847, 0.3953, 0.2229], ["H", "2i", 0.3766, 0.7693, 0.6192], ["H", "2i", 0.3439, 0.7729, 1.0009], ["H", "2i", 0.3374, 0.9843, 0.7893], ["H", "2i", 0.3717, 0.8055, 0.4579], ["H", "2i", 0.4214, 0.1865, 0.1236], ["H", "2i", 0.4843, 0.6984, 0.5142], ["H", "2i", 0.5261, 0.7758, 0.2513], ["H", "2i", 0.5635, 0.1051, 0.7322], ["O", "2i", 0.2941, 0.9104, 0.8413], ["O", "2i", 0.4451, 0.1053, 0.7188], ["N", "2i", 0.0639, 0.0184, 0.3077], ["N", "2i", 0.2351, 0.9129, 0.2456], ["N", "2i", 0.3791, 0.5883, 0.8739], ["N", "2i", 0.4848, 0.4204, 0.7939]], "relaxed_in": "r²SCAN+rVV10", "starting_structure": "a measured one from the Crystallography Open Database"}, "values": {"r²SCAN_gap_without_the_coupling_eV": 3.79, "r²SCAN_gap_with_the_coupling_eV": 3.79, "valence_top_at": "zone-boundary point k = (0.5, 0, −0.5)", "conduction_bottom_at": "zone-boundary point k = (0, 0.5, 0)", "valence_spin_splitting_meV": 0, "valence_spin_splitting_coefficient_α_eV_Å": 0, "conduction_spin_splitting_meV": 0, "conduction_spin_splitting_coefficient_α_eV_Å": 0}, "ground_state": {"method": "r²SCAN+rVV10", "program": "dft", "energy_above_hull_meV_per_atom": 174, "magnetic_order": "none"}, "notes_on_the_results": {"notes": ["Without the coupling, neither edge is a threefold level that lies clear of the other bands, so no split-off energy is given.", "The remaining notes are on the crystal's structure and ground state.", "Its volume ends 7% smaller than in the measured structure from which it began. The calculation leaves out thermal and zero-point expansion."]}, "run_times": {"this_property": ["r²SCAN single point, 2 runs (78 atoms): 14 s (64 k-points) and 15 s (18 k-points) on 16 vCPUs.", "r²SCAN single point with band energies, 2 runs (78 atoms, 18 k-points): 41 s (bands at 96 k-points) and 43 s (bands at 45 k-points) on 16 vCPUs (Intel Xeon).", "r²SCAN+SOC single point with band energies (78 atoms, 18 k-points, with a search for the band edges over many further k-points): 1.7 min on 16 vCPUs (Intel Xeon).", "Together these used 57 vCPU-minutes."]}}